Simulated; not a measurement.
{"subject": "Diffusion of one Re adatom on bare GaAs(110)", "series": ["Adatoms on bare GaAs(110), in which the adatom changes", "Re adatoms on bare faces of compounds and semiconductors, in which the substrate changes"], "substrate": "The cell has Ga₃₀As₃₀ and one adatom, in 11.98 × 11.30 Å at 90°, and is 24.0 Å high. The slab was cut from the bulk crystal, with 5 atomic layers and a bare, relaxed back. The lowest 2 are held. Its lattice constants are r²SCAN+rVV10's. The clean slab was relaxed in each semilocal method, also from one random shake, which found nothing lower by over 0.02 eV.", "method": {"r²SCAN+rVV10": "Plane-wave PAW in the DFT code, with a cutoff of 450 eV (the middle of a smooth one), 2 × 2 k-points shifted off Γ, Gaussian smearing of 0.01 eV extrapolated to zero, and a dipole correction. Spin is collinear, with a free moment. Each site and saddle is converged to 0.03 eV/Å on DFT's own forces, and each saddle's DFT curvature along its path is negative or nearly zero, unless a doubt says otherwise. Forces had an SCF tolerance of 1e-6 eV an atom, which is looser than the default. Each energy had the default, and the program's search for lower electronic states.", "rev-vdW-DF2": "Converged in the same way in the same cell, with a cutoff of 420 eV. r²SCAN+rVV10's points didn't give its barriers, so it had a search of its own, from those paths.", "PBEsol": "Converged in the same way in the same cell, with a cutoff of 420 eV. r²SCAN+rVV10's points didn't give its barriers, so it had a search of its own, from those paths.", "HSE06+D3(BJ)": "Single points on r²SCAN+rVV10's structures, at 420 eV, with the search for lower electronic states. D3 has its published weights, under which its coefficients can jump along a path, so the barriers are HSE06's without it. Only each route's highest saddle was repeated.", "search": "The learned potential PET-MAD-S v1.6.0 and then PET-OMat-S v1.0.0, corrected to this case's 225 r²SCAN+rVV10 points, proposed the structures. From 16 unlike places it found 2 sites and traced 4 paths between sites. Exchange with the surface's atoms isn't covered. Every energy here is DFT's, but which sites a saddle joins, and the stability of each point in other directions, rest on that corrected potential. Further rounds let routes stop at minima beneath the surface that lie above the lowest site, but DFT converged no lower route, so the sites and routes are the earlier rounds'.", "left_out": "The energies have no zero-point or thermal part, and no spin–orbit coupling. The cell is neutral, and the surface has no defects but those named."}, "known_errors": ["Against 87 measured barriers on flat faces, mostly of metals, r²SCAN+rVV10's median error is 26% (0.08 eV), more often too high than too low, which misses our mark of 20%. Between cases that share an adatom or a substrate and differ by over 0.1 eV, it has the right order in 169 of 186 pairs, with a mean error of 47% of the mean difference. The measurements have errors too, and those of different laboratories sometimes differ severalfold. Only 9 of them aren't on metals (Ge(001), Si(001), TiO2(110), graphene), and there the median error is 31% (0.09 eV), or 26% in PBEsol.", "Against 26 measured adsorption energies of metal atoms, nearly all on metals, r²SCAN+rVV10's median error is 26% (0.53 eV; always guessing the measured median gives 15%), and it binds too strongly in 21. That misses our mark of 10%.", "A harder search from other starts, begun on another potential, was made for 19 random cases of this sort (4 slower ones, on the less symmetric faces above all, had not ended, and may do worse). It changed 1 of 18 barriers by over 0.03 eV (+0.12 eV), and 3 more had a value in only one of the searches. Rearranged structures are only met by chance, and it met one over 0.1 eV below the usual search's lowest in 4 of those cases. In one its lowest site was 0.1 eV (3%) lower.", "Thicker or wider slabs of this sort weren't tried with an adatom."], "meanings": "An adsorption energy is from the clean slab and the free atom, and is negative where the atom binds. A barrier for hopping is the highest saddle on the lowest route that was found from the adatom's lowest site to a copy of it, less that site's energy. A structure counts as rearranged, and not as a site, if an atom of the slab has left its place, or if the adatom lies over 2 Å below where it would touch the slab from above (by covalent radii).", "doubts": ["Some of these results are doubtful; see the notes after them."], "energies_eV": {"barrier for hopping, in the easiest direction": {"r²SCAN+rVV10": 1.047, "rev-vdW-DF2": 1.117, "HSE06": 0.989}, "barrier for hopping, in any other direction": {"r²SCAN+rVV10": 2.086, "HSE06": 1.939}, "adsorption energy": {"r²SCAN+rVV10": -3.805, "rev-vdW-DF2": -3.995, "HSE06+D3(BJ)": -3.442}, "adsorption energy in the rearranged structure": {"r²SCAN+rVV10": -4.52}}, "not_found": ["PBEsol has no barrier for hopping in the easiest direction, as the paths that were tried lead down into a rearranged structure.", "rev-vdW-DF2 has no barrier for hopping in any other direction, as its search found no stable site or no path for that.", "The adsorption energy isn't given in PBEsol. Near r²SCAN+rVV10's site it converged to -4.64 eV, in a structure that its search didn't count as a site, and the lowest one that it did count has -2.96 eV."], "agreement_between_methods": ["The barrier for hopping spans 0.128 eV among these 3 methods, or 12% of their mean size.", "The adsorption energy spans 0.553 eV among these 3 methods, or 15% of their mean size.", "They agree on the sign of each energy that more than one of them gives."], "routes_in_r²SCAN+rVV10": {"barrier for hopping, in the easiest direction": "The route runs along the [1-10] chains. On the corrected potential the route has 1 move, of 4.0 Å, and advances by (4.0, 0.0) Å.", "barrier for hopping, in any other direction": "The route runs across the [1-10] chains. On the corrected potential the route has 2 moves, of 3.7 and 4.3 Å, and advances by (0.0, 5.7) Å. At its highest saddle it is mostly the surface's atoms that move."}, "sites_and_saddles_in_r²SCAN+rVV10": {"lowest site": {"nearest_neighbours_A": "2 Ga at 2.49, 1 As at 2.63, 1 Ga at 2.73, 2 As at 2.78, 1 As at 2.80", "height_over_the_clean_slab's_outermost_atom_A": -0.3, "most_displaced_atom_of_the_slab": "Ga, by 0.61 Å", "adatom's_Bader_charge_e": 0.2, "adatom's_Hirshfeld_moment_muB": 2.29, "cell's_moment_muB": 3.0, "highest_filled_and_lowest_empty_level_at_the_sampled_k_points_from_the_vacuum_eV": {"r²SCAN+rVV10": [-5.04, -4.17], "HSE06+D3(BJ)": [-5.13, -3.85]}, "atoms_around_the_adatom_A": "Re 0.00 0.00 0.00; Ga -2.07 1.37 0.16; Ga 2.07 1.37 0.16; As 0.00 -2.62 0.15; Ga 0.00 -1.63 -2.19; As -1.95 -0.13 -1.98; As 1.95 -0.13 -1.98; As 0.00 2.78 0.29"}, "saddle of the hop in the easiest direction": {"energy_over_the_lowest_site_eV": 1.047, "nearest_neighbours_A": "1 Ga at 2.44, 1 As at 2.48, 1 Ga at 2.59, 1 As at 2.73", "height_over_the_clean_slab's_outermost_atom_A": -0.29, "most_displaced_atom_of_the_slab": "As, by 0.73 Å", "adatom's_Bader_charge_e": 0.16, "adatom's_Hirshfeld_moment_muB": 2.65, "cell's_moment_muB": 3.0, "highest_filled_and_lowest_empty_level_at_the_sampled_k_points_from_the_vacuum_eV": {"r²SCAN+rVV10": [-5.12, -4.26], "HSE06+D3(BJ)": [-5.27, -3.93]}, "adatom's_rough_share_of_the_motion_along_the_path": 0.79, "atoms_around_the_adatom_A": "Re 0.00 0.00 0.00; Ga 0.44 -0.70 -2.30; As 0.49 -2.23 0.96; Ga -1.51 2.10 0.01; As -1.56 0.73 -2.11; As 2.49 0.68 -1.98; Ga -1.47 -3.10 -0.20; Ga 2.49 2.49 -0.35; As 0.48 3.59 0.33; Ga 2.47 -3.06 -0.22; As -3.49 -1.85 0.29; Ga -3.50 -0.75 -1.92"}, "saddle of the hop in another direction": {"energy_over_the_lowest_site_eV": 2.086, "nearest_neighbours_A": "1 Ga at 2.35, 1 As at 2.41, 1 As at 2.42", "height_over_the_clean_slab's_outermost_atom_A": 1.25, "most_displaced_atom_of_the_slab": "Ga, by 0.53 Å", "adatom's_Bader_charge_e": 0.09, "adatom's_Hirshfeld_moment_muB": 2.63, "cell's_moment_muB": 3.0, "highest_filled_and_lowest_empty_level_at_the_sampled_k_points_from_the_vacuum_eV": {"r²SCAN+rVV10": [-4.23, -3.81], "HSE06+D3(BJ)": [-4.29, -3.59]}, "adatom's_rough_share_of_the_motion_along_the_path": 0.1, "atoms_around_the_adatom_A": "Re 0.00 0.00 0.00; Ga 0.04 -1.56 -1.76; As -2.05 0.23 -1.24; As 2.03 0.13 -1.31; Ga -1.96 1.35 -3.42; Ga 2.03 1.36 -3.43"}, "rearranged structure": {"energy_over_the_lowest_site_eV": -0.715, "place": "beneath the surface", "nearest_neighbours_A": "1 As at 2.30, 1 As at 2.50, 1 As at 2.58, 1 Ga at 2.58, 1 Ga at 2.62, 1 As at 2.70", "height_over_the_clean_slab's_outermost_atom_A": -1.58, "most_displaced_atom_of_the_slab": "Ga, by 3.56 Å, with its neighbours 1 Ga at 2.57, 1 As at 2.68, 1 As at 2.69, 1 As at 2.87, 1 Re at 3.21 Å", "adatom's_Bader_charge_e": 0.24, "adatom's_Hirshfeld_moment_muB": 0.76, "cell's_moment_muB": 1.0, "highest_filled_and_lowest_empty_level_at_the_sampled_k_points_from_the_vacuum_eV": {"r²SCAN+rVV10": [-5.24, -4.66]}, "atoms_around_the_adatom_A": "Re 0.00 0.00 0.00; As -0.11 -0.55 2.23; As -1.75 1.63 -0.74; As 1.89 1.61 -0.69; Ga -1.82 -1.78 0.39; Ga 2.00 -1.62 0.48; As 0.08 -0.98 -2.51; Ga -2.21 1.11 2.04; Ga -3.92 0.39 -0.73; Ga -1.85 -2.46 -2.70; Ga -1.96 3.47 1.07; Ga 2.01 3.51 0.83; Ga 4.06 0.44 -0.63; Ga 2.01 -2.47 -2.67"}}, "in_the_other_searches": {"rev-vdW-DF2": {"lowest site": {"nearest_neighbours_A": "2 Ga at 2.48, 1 As at 2.54, 1 As at 2.69, 2 As at 2.71, 1 Ga at 2.77", "size_of_the_adatom's_moment_muB": 1.74}, "saddle of the easiest hop": {"nearest_neighbours_A": "1 Ga at 2.44, 1 As at 2.46, 1 Ga at 2.60, 1 As at 2.73", "size_of_the_adatom's_moment_muB": 2.25}}, "PBEsol": {"lowest site": {"nearest_neighbours_A": "1 Ga at 2.27, 2 As at 2.34", "size_of_the_adatom's_moment_muB": 0.91}}}, "clean_surface": {"band_edges_on_a_Γ_centred_2x2_mesh_from_the_vacuum_eV": {"r²SCAN+rVV10": [-5.17, -4.16], "HSE06+D3(BJ)": [-5.33, -4.0]}, "the_same_at_the_k_points_of_the_adatom's_runs,_which_can_miss_the_edges": {"r²SCAN+rVV10": [-5.54, -3.85], "HSE06+D3(BJ)": [-5.7, -3.67]}}, "free_atom": {"moment_muB": {"r²SCAN+rVV10": 5.0, "rev-vdW-DF2": 5.0, "PBEsol": 5.0, "HSE06+D3(BJ)": 5.0}}, "notes_on_the_results": {"doubts": ["r²SCAN+rVV10 converged on a lower saddle than the one given, which the search's last paths don't include, so it may have missed a lower route.", "rev-vdW-DF2 converged on a lower saddle than the one given, which the search's last paths don't include, so it may have missed a lower route.", "The search met a structure in which the atom has gone beneath the surface, or displaced or reacted with its atoms, and which is 0.71 eV lower in r²SCAN+rVV10, 0.69 eV lower in rev-vdW-DF2 and 2.32 eV lower in PBEsol. So any barriers are those of a metastable adatom, and the barrier to that structure, which wasn't calculated, may be lower.", "In r²SCAN+rVV10 a path between sites that is lower than the hop leads down into a rearranged structure, on the corrected potential. It wasn't counted as a hop, so the atom may well sink or react before it hops, and no rates are given.", "At the lowest site the atom lies within the top layers, with six or more of their atoms around it, so it is no ordinary adatom.", "The methods give the adatom unlike spins at its lowest site, with 2.3 μB in r²SCAN+rVV10, 1.7 μB in rev-vdW-DF2, 0.9 μB in PBEsol and 2.4 μB in HSE06+D3(BJ)."]}, "run_times": ["r²SCAN+rVV10 relaxation of a clean slab (60 atoms): 88 s on 16 vCPUs (AMD EPYC).", "search for sites and paths on the learned potential PET-MAD-S v1.6.0 (61 atoms): 569 s on 8 vCPUs (AMD EPYC).", "r²SCAN+rVV10 single points that steer the search in the DFT code, 37 runs (61 atoms): 13 to 34 s each on one H100.", "search for sites and paths on the learned potential PET-OMat-S v1.0.0, corrected to the DFT points so far, 21 runs (61 atoms): 179 to 6,196 s each on 8 vCPUs (AMD EPYC, Intel Xeon).", "r²SCAN+rVV10 points that settle a minimum, and its search for lower states, in the DFT code, 4 runs (61 atoms): 37 to 54 s each on one H100.", "r²SCAN+rVV10 points that settle a saddle, and its search for lower states, in the DFT code, 18 runs (61 atoms): 37 to 249 s each on one H100.", "search for sites and paths on the learned potential PET-OMat-S v1.0.0, corrected to the DFT points so far, 4 runs (61 atoms): 1,075 to 3,266 s each on 16 vCPUs (AMD EPYC).", "r²SCAN+rVV10 single point of a clean slab, with the search for lower states, in the DFT code (60 atoms): 107 s on 16 vCPUs (AMD EPYC).", "r²SCAN+rVV10 states of a free atom in the DFT code (1 atoms): 34 s on 8 vCPUs (AMD EPYC).", "r²SCAN+rVV10 single point of a clean slab, for its band edges, in the DFT code (60 atoms): 7 s on one H200.", "r²SCAN+rVV10 single points for the adatom's vibrations in the DFT code, 2 runs (61 atoms): 27 to 39 s each on one H100.", "rev-vdW-DF2 relaxation of a clean slab, 2 runs (60 atoms): 38 to 86 s each on 16 vCPUs (AMD EPYC, Intel Xeon).", "rev-vdW-DF2 single point of a clean slab, with the search for lower states, in the DFT code (60 atoms): 60 s on 16 vCPUs (AMD EPYC).", "rev-vdW-DF2 states of a free atom in the DFT code (1 atoms): 17 s on 8 vCPUs (AMD EPYC).", "rev-vdW-DF2 points that settle a minimum, and its search for lower states, in the DFT code, 2 runs (61 atoms): 46 to 57 s each on one H100.", "rev-vdW-DF2 points that settle a saddle, and its search for lower states, in the DFT code, 10 runs (61 atoms): 34 to 91 s each on one H100.", "rev-vdW-DF2 single points that steer the search in the DFT code, 9 runs (61 atoms): 12 to 46 s each on one H100.", "PBEsol relaxation of a clean slab, 2 runs (60 atoms): 19 to 67 s each on 16 vCPUs (AMD EPYC, Intel Xeon).", "PBEsol single point of a clean slab, with the search for lower states, in the DFT code (60 atoms): 86 s on 16 vCPUs (Intel Xeon).", "PBEsol states of a free atom in the DFT code (1 atoms): 11 s on 8 vCPUs (AMD EPYC).", "PBEsol points that settle a minimum, and its search for lower states, in the DFT code, 6 runs (61 atoms): 38 to 94 s each on one H100.", "PBEsol points that settle a saddle, and its search for lower states, in the DFT code, 7 runs (61 atoms): 35 to 120 s each on one H100.", "PBEsol single points that steer the search in the DFT code, 6 runs (61 atoms): 14 to 34 s each on one H100.", "HSE06+D3(BJ) single point of a clean slab, with the search for lower states, in the DFT code (60 atoms): 33 s on one H200.", "HSE06+D3(BJ) states of a free atom in the DFT code (1 atoms): 40 s on 8 vCPUs (AMD EPYC 9755).", "HSE06+D3(BJ) single point of a clean slab, for its band edges, in the DFT code (60 atoms): 12 s on one H200.", "HSE06+D3(BJ) single points, with the search for lower states, in the DFT code (61 atoms): 138 s on one H100."]}